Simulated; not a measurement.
{"formula": "Ti3Fe", "space_group": "Cmcm", "property": "magnetic ground state among collinear orders", "method": {"name": "r²SCAN", "program": "dft", "known_error": "On metals of V to Ni other than oxides and halides in our tests, it told rightly whether a magnet has a net moment or is an antiferromagnet in 82 of 96, made strong magnets' net moments 14% too large on average, and gave moments to 13 of 22 that have no magnetic order. Its competing phases and elements may have used any of our builds. Put on one zero, their energies agreed within 0.13 meV per atom in nine of ten, but about one magnetic run in fifty ended in another state."}, "notes": ["The moments are spins alone, and a site's is that within a sphere whose radius is about 0.4 of its atom's shortest bond.", "A label such as Ti1 counts that element's sites, in the structure's order.", "r²SCAN puts the magnetic metals Cr, Fe and Co too low in energy beside many of their compounds, so one that has been made can seem unstable, most of all where that element is among its competing phases.", "Plain r²SCAN's moments in the antiferromagnetic metals that we tested were about right where the measured ones are large, but 1 to 2 μB too high where those are about 2 μB or less. Plain r²SCAN also gives moments, small or large, to many metals that have no magnetic order."], "caution": "Some of these results are doubtful; see the notes after them.", "values": {"magnetic_order": "antiferromagnetic", "kind_of_order_is_decided_in_this_method": true, "net_moment_μB_per_formula_unit": 0.0, "site_moments_μB": {"Ti1": [0.12, -0.12], "Ti2": [0.38, -0.38], "Fe": [1.37, -1.37]}, "list_of_orders": [{"order": "the ground state's order (spins opposed in none of the Fe–Fe pairs at 3.01 Å, all at 4.36 Å and all at 5.30 Å)", "energy_meV_per_magnetic_atom": -35}, {"order": "spins opposed in none of the Fe–Fe pairs at 3.01 Å, none at 4.36 Å and all at 5.30 Å", "energy_meV_per_magnetic_atom": -11.9}, {"order": "parallel spins (1.0 μB on Fe)", "energy_meV_per_magnetic_atom": 0}, {"order": "spins opposed in none of the Fe–Fe pairs at 3.01 Å, all at 4.36 Å and none at 5.30 Å (1.1 μB on Fe)", "energy_meV_per_magnetic_atom": 1.2}, {"order": "spins opposed in all of the Fe–Fe pairs at 3.01 Å, half at 4.36 Å and half at 5.30 Å (0.2 μB on Fe)", "energy_meV_per_magnetic_atom": 23}]}, "structure": {"cell": {"a": 3.013, "b": 10.16, "c": 8.173}, "sites": [["Ti", "4c", 0, 0.0645, 0.25], ["Ti", "8f", 0, 0.366, 0.0583], ["Fe", "4c", 0, 0.7602, 0.25]], "relaxed_in": "r²SCAN", "starting_structure": "a calculated one from the Alexandria database"}, "ground_state": {"method": "r²SCAN", "program": "dft", "energy_above_hull_meV_per_atom": 98}, "notes_on_the_results": {"notes": ["By their coarse meshes of k-points, the list's energies can be several meV off.", "Another structure of this formula, one from Alexandria in space group Immm, lies 62 meV per atom below the crystal.", "Spins are parallel out to 3.01 Å, and opposed in all of the Fe–Fe pairs at 4.36 Å and in all at 5.30 Å. The spins form alternating (011) layers, 3.2 Å apart.", "This is the lowest state found from 24 collinear starts. The list's distances and energies, per Fe, are from rougher runs with fewer k-points, on one structure close to the final one. With the two compared states relaxed and with the full k-points, this state lies 25 meV per Fe below parallel spins."]}}